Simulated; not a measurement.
{"formula": "Sc2(SeO3)(SeO4)(TeO3)", "space_group": "P2_1/c", "property": "surface energy and band edges", "of": {"face": "(1 0 -1)", "termination": "half a plane of O, with O at 0.69 Å, O at 0.79 Å, half a plane of O at 0.94 Å, 2 O at 1.12 Å, SeTe at 1.45 Å, O at 1.59 Å, Sc2O2 at 1.88 Å, Se2O2 at 2.04 Å, Sc2O2 at 2.20 Å, O at 2.50 Å, SeTe at 2.63 Å, 2 O at 2.97 Å and 2 O at 3.12 Å beneath it as cut"}, "method": {"name": "r²SCAN on a slab, with HSE06 for the band edges that are marked so", "program": "dft", "known_error": "In our tests on ten faces, ionisation energies were on average 0.4 eV off in HSE06 and 0.8 in r²SCAN, and up to 1.1 and 1.7 too low (MgO), and seven faces' affinities 0.3 and 0.4 eV off on average, and up to 0.9 and 1.2; the surface energy is untested."}, "notes": ["The band edges are the crystal's own, and leave out the face's states in the gap.", "The cut isn't flat, but goes round some atoms.", "The cut breaks 7.0 Sc–O (2.00 to 2.22 Å) bonds per nm², for the two new faces together.", "The slab is bare and stoichiometric. A learned potential (PET-OMat) chose its cut and starting positions, from which r²SCAN relaxed it, with its middle held. A reconstruction may have been missed.", "The values leave out spin–orbit coupling.", "The remaining notes are on the crystal's structure and ground state.", "The gap in r²SCAN is typically 20 to 30% too narrow, by our tests."], "caution": "Some of these results are doubtful; see the notes after them.", "values": {"surface_energy_J_per_m2": 0.52, "ionisation_energy_eV": 7.8, "electron_affinity_eV": 3.52, "ionisation_energy_hse06_eV": 8.46, "electron_affinity_hse06_eV": 3.07, "gap_at_face_eV": 4.02, "filled_surface_states_above_valence_top_eV": 0.15, "empty_surface_states_below_conduction_bottom_eV": 0.11, "tensile_surface_stress_averaged_over_directions_N_per_m": 0.7, "outer_atoms_move_out_from_slab_middle_A": {"O": 0.26}}, "structure": {"cell": {"a": 6.549, "b": 11.065, "c": 12.488, "beta": 100.95}, "sites": [["Sc", "4e", 0.1944, 0.1541, 0.4091], ["Sc", "4e", 0.2506, 0.6979, 0.5308], ["Te", "4e", 0.3265, 0.5225, 0.1712], ["Se", "4e", 0.1256, 0.652, 0.7811], ["Se", "4e", 0.2974, 0.1086, 0.0429], ["O", "4e", 0.0765, 0.1927, 0.0044], ["O", "4e", 0.0665, 0.5246, 0.8356], ["O", "4e", 0.0922, 0.2213, 0.7687], ["O", "4e", 0.1474, 0.6457, 0.0986], ["O", "4e", 0.2432, 0.5206, 0.4725], ["O", "4e", 0.2691, 0.7372, 0.8737], ["O", "4e", 0.2682, 0.6198, 0.689], ["O", "4e", 0.3071, 0.0793, 0.5527], ["O", "4e", 0.4247, 0.189, 0.9573], ["O", "4e", 0.4367, 0.1101, 0.3401]], "relaxed_in": "r²SCAN", "starting_structure": "a measured one from the Crystallography Open Database", "slab": {"atoms": 180, "thickness_A": 18.6, "surface_cell": {"a": 11.07, "b": 12.95, "gamma": 90.0}}}, "ground_state": {"method": "r²SCAN", "program": "dft", "energy_above_hull_meV_per_atom": 21, "magnetic_order": "none"}, "notes_on_the_results": {"notes": ["Relaxing moves O atoms by up to 1.3 Å, so the values are of a face that has rearranged, and may no longer end as it was cut."]}, "run_times": {"this_property": ["The learned potential PET-OMat, first guess at the structure, which DFT may not use (60 atoms): 21 s on 4 vCPUs (AMD EPYC).", "The learned potential PET-OMat, screening and relaxations of candidate slabs, 4 runs: from 3.7 min (at most 128 atoms, 1 face) to 20 min (at most 128 atoms, 9 faces) on 16 vCPUs, summing to 38 min.", "r²SCAN relaxation in a fixed cell, 6 runs (cell with vacuum): from 28 s (60 atoms, 6 k-points, 7 steps) to 3.7 min (180 atoms, 4 k-points, 7 steps) on 16 vCPUs, summing to 13 min.", "r²SCAN single point, 12 runs: from 18 s (60 atoms, 16 k-points) to 2.0 min (180 atoms, 4 k-points, cell with vacuum) on 16 vCPUs, summing to 11 min.", "r²SCAN single point with band energies, 4 runs: from 16 s (60 atoms, 12 k-points, bands at 1 k-point) to 7.0 min (180 atoms, 4 k-points, bands at 12 k-points, cell with vacuum) on 16 vCPUs, summing to 13 min.", "r²SCAN single point with band energies (60 atoms, 6 k-points, bands at 1 k-point): 30 s on 4 vCPUs (Intel Xeon).", "HSE06 single point with band energies (60 atoms, 6 k-points, bands at 5 k-points): 62 s on 32 vCPUs (Intel Xeon).", "HSE06 single point, 3 runs (cell with vacuum): from 2.6 min (60 atoms, 4 k-points) to 5.3 min (120 atoms, 2 k-points) on 16 vCPUs (Intel Xeon), summing to 12 min.", "Together these used 24 vCPU-hours.", "These runs were for 3 cuts of its faces together."]}}